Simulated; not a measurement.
{"formula": "AlHTe", "space_group": "P1", "property": "spin–orbit splittings at the band edges", "method": {"name": "r²SCAN with spin–orbit coupling", "program": "dft", "known_error": "In our tests on 11 semiconductors with no atom heavier than tellurium, r²SCAN's split-off energies were typically 5% under the measured ones (in Carrier and Wei, arXiv:cond-mat/0403409), while its gaps are usually too narrow, and its spin splittings have had only one test against measurement (Sakano et al., arXiv:1205.3005)."}, "notes": ["The bands, and so the gap, were made self-consistent with spin–orbit coupling, with no atom moved.", "Coordinates of k are in the reciprocal axes of the conventional cell.", "The remaining notes are on the crystal's structure and ground state.", "The gap in r²SCAN+rVV10 is typically 20 to 30% too narrow, by our tests.", "With spin–orbit coupling a gap in r²SCAN+rVV10 is usually too narrow, so it needn't be nearer the real one than the gap without."], "structure": {"cell": {"a": 4.078, "b": 4.078, "c": 10.909, "alpha": 90.22, "beta": 89.99, "gamma": 120}, "sites": [["Al", "1a", 0, 0, 0], ["Al", "1a", 0.0013, 0.0028, 0.2349], ["H", "1a", 0.0371, 0.0873, 0.6271], ["H", "1a", 0.9454, 0.8854, 0.6073], ["Te", "1a", 0.6661, 0.332, 0.8839], ["Te", "1a", 0.6687, 0.3376, 0.3511]], "relaxed_in": "r²SCAN+rVV10", "starting_structure": "a calculated one from the Open Quantum Materials Database"}, "values": {"r²SCAN_gap_without_the_coupling_eV": 1.93, "r²SCAN_gap_with_the_coupling_eV": 1.8, "valence_top_at": "Γ", "conduction_bottom_at": "near k = (0.33, 0.33, 0)", "valence_spin_splitting_meV": 0, "valence_spin_splitting_coefficient_α_eV_Å": "under 0.05", "conduction_spin_splitting_meV": 110}, "ground_state": {"method": "r²SCAN+rVV10", "program": "dft", "energy_above_hull_meV_per_atom": 48, "magnetic_order": "none"}, "notes_on_the_results": {"notes": ["Without the coupling, neither edge is a threefold level that lies clear of the other bands, so no split-off energy is given.", "Spins at the valence edge: the band's two branches lie within 1 meV of each other. Near Γ they have no splitting that is linear in k, or one with a coefficient under 0.05 eV Å. The fit gives about 0.014, which is too small to be resolved here.", "Spins at the conduction edge: the band's two branches lie 109 meV apart, with their spins along [0 0 1]. The edge is a valley away from the k-points at which time reversal makes them meet, so it has no linear coefficient. Of such points the band comes nearest to the edge at the zone-boundary point k = (0, 0.5, 0), 75 meV higher, near which its branches part by 2αk, with α of 0.13 eV Å along [1 0 0], 0.10 roughly along [0 0 1], and next to nothing at right angles to both.", "The remaining notes are on the crystal's structure and ground state.", "The crystal's structure is within 0.1 Å of space group Cm."]}, "run_times": {"this_property": ["r²SCAN single point, 2 runs (6 atoms): 9 s (72 k-points) and 14 s (270 k-points) on 4 vCPUs (Intel Xeon).", "r²SCAN single point with band energies (6 atoms, 72 k-points, bands at 216 k-points): 10 s on 16 vCPUs (Intel Xeon).", "r²SCAN single point with band energies, 2 runs (6 atoms, 72 k-points): 7 s (bands at 30 k-points) and 18 s (bands at 89 k-points) on 4 vCPUs (Intel Xeon).", "r²SCAN+SOC single point with band energies (6 atoms, 72 k-points, with a search for the band edges over many further k-points): 18 s on 16 vCPUs (Intel Xeon).", "Together these used 11 vCPU-minutes."]}}